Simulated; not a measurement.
{"formula": "Pd(IO3)2", "space_group": "Pbca", "property": "an insulator's optical gap, which is its quasiparticle gap less the exciton's binding", "method": {"name": "G₀W₀ with the Bethe–Salpeter equation, starting from the crystal as relaxed in r²SCAN+rVV10", "program": "dft", "as_run": ["Optical gap by G₀W₀ and the Bethe–Salpeter equation, in the DFT code, from r²SCAN's states on its structure from r²SCAN+rVV10. Spin–orbit coupling, phonons and the ions' screening are left out."], "by_quantity": ["optical gap: G₀W₀ and the Bethe–Salpeter equation, for the lowest exciton, which may be dark or indirect; estimated for the indirect exciton, with the direct one at 1.76 eV"], "in_general": "The lowest singlet exciton's binding energy is taken off G₀W₀'s gap from r²SCAN, which copper can make 1 eV too low. Spin–orbit coupling, phonons and the ions' screening are left out. The result missed 45 measured optical gaps above 3 eV by 0.4 eV on average, against HSE06's 0.8. It was 0.3 eV too high in d⁰ and f⁰ oxides under 5 eV, probably partly because our basis is incomplete, and averaged 0.3 too low above 5 eV. The DFT code calculates the quasiparticle levels and solves the equation. Our own scripts extrapolate both in k-points and basis, subtract the binding from the gap, and use the Wannier–Mott formula for an exciton that is too wide.", "caveats": ["No parameter was fitted to measurement, but r²SCAN is G₀W₀'s usual start here because it came nearest to measured gaps in tests, which may have included this crystal."]}, "notes": ["Optical gap by G₀W₀ and the Bethe–Salpeter equation, in the DFT code, from r²SCAN's states on its structure from r²SCAN+rVV10. Spin–orbit coupling, phonons and the ions' screening are left out."], "structure": {"cell": {"a": 5.858, "b": 5.947, "c": 14.876}, "sites": [["Pd", "4a", 0, 0, 0], ["I", "8c", 0.0355, 0.076, 0.3482], ["O", "8c", 0.1178, 0.6764, 0.6054], ["O", "8c", 0.1849, -0.0138, 0.4495], ["O", "8c", 0.2429, 0.7216, 0.2853]], "relaxed_in": "r²SCAN+rVV10", "starting_structure": "a measured one from the Crystallography Open Database"}, "values": {"optical_gap_by_G₀W₀_and_the_Bethe–Salpeter_equation_in_eV": "1.64 (estimated for the indirect exciton, with the direct one at 1.76 eV)", "energy_of_the_lowest_direct_exciton_by_G₀W₀_and_the_Bethe–Salpeter_equation_in_eV": 1.76, "excess_of_the_least_direct_gap_over_the_band_gap_by_G₀W₀_before_the_exciton_in_eV": 0.12, "binding_energy_of_the_exciton_that_the_optical_gap_counts_in_eV": 1.15, "band_gap_by_G₀W₀_before_the_exciton_in_eV": 2.79, "is_found_to_have_a_dark_or_weak_lowest_exciton_with_no_bright_line_within_0.4_eV_(counted_as_no_if_its_brightness_isn't_calculated)": true}, "notes_on_the_results": {"notes": ["Band gap by G₀W₀: 2.79 eV, indirect, from the zone-boundary point k = (0.5, 0.5, 0.5) to a point near k = (0, 0.25, 0). The least direct gap is 2.91 eV, at a point near k = (0, 0.22, 0). Here k is in the reciprocal axes of the conventional cell.", "On r²SCAN's bands, all moved by one shift, the equation binds the lowest singlet exciton by 1.21 eV below the least direct gap, with an electronic permittivity of 4.87 in the random-phase approximation, after numerical corrections to the 1.12 and 1.12 eV that meshes of 32 and 50 k-points give. On G₀W₀'s own levels, by a run on a coarse mesh, that becomes 1.15 eV.", "The lowest singlet is dark, with an oscillator strength under 0.0001 per nm³. It sets the optical gap all the same, since it can still absorb a little, by itself or with a phonon. No bright line lies below the direct gap.", "Optical gap: 1.64 eV, with a numerical error of about 0.09 eV. That is an estimate of the indirect exciton's energy. Only the direct exciton is calculated, which lies at 1.76 eV, and the indirect one is taken to be bound as strongly. A compact exciton gains less from an indirect gap, so the real edge may lie somewhat higher. Light makes an indirect exciton only with a phonon, so absorption begins weakly.", "Spin–orbit coupling narrows r²SCAN's gap by 0.04 eV, which isn't included."], "on_the_method": {"caveats": ["Optical gap: 1.64 eV, with a numerical error of about 0.09 eV. That is an estimate of the indirect exciton's energy."], "uncertainty_of_the_calculation": {"optical gap": "0.09 eV"}}}, "run_times": {"this_calculation": ["G₀W₀@r²SCAN quasiparticle energies with their ground state, 3 runs (36 atoms): from 80 s (2 k-points, 1,353 bands, 100 eV screening cutoff) to 2.2 min (2 k-points, 1,442 bands, 105 eV screening cutoff) on 4 vCPUs (Intel Xeon), summing to 5.5 min.", "G₀W₀@r²SCAN quasiparticle energies with their ground state, 2 runs (36 atoms): 46 s (16 k-points, 1,353 bands, 100 eV screening cutoff) and 2.6 min (2 k-points, 5,110 bands, 260 eV screening cutoff) on 60 vCPUs (AMD EPYC).", "G₀W₀@r²SCAN quasiparticle energies with their ground state (36 atoms, 2 k-points, 2,670 bands, 165 eV screening cutoff): 71 s on 16 vCPUs (AMD EPYC).", "r²SCAN+rVV10 single point with band energies (36 atoms, 18 k-points, bands at 5 k-points): 13 s on 16 vCPUs (Intel Xeon).", "r²SCAN single point (36 atoms, 18 k-points): 19 s on 4 vCPUs (AMD EPYC).", "r²SCAN single point (36 atoms, 80 k-points): 33 s on 16 vCPUs (Intel Xeon).", "r²SCAN single point with band energies, 6 runs (36 atoms): from 10 s (18 k-points, bands at 10 k-points) to 27 s (18 k-points, bands at 50 k-points) on 16 vCPUs, summing to 98 s.", "r²SCAN DFPT permittivity and Born charges with their ground state (36 atoms, 60 k-points, 240-point k-mesh for the field's response in a reduced basis): 9.6 min on 16 vCPUs (AMD EPYC).", "BSE@r²SCAN singlet and triplet excitons with their ground state and RPA screening, 4 runs (36 atoms, 41 valence and 11 conduction bands, 416 empty bands in the screening, 50 eV screening cutoff): from 89 s (12 k-points) to 16 min (50 k-points) on 16 vCPUs (AMD EPYC), summing to 32 min.", "BSE@r²SCAN singlet and triplet excitons with their ground state and RPA screening (36 atoms, 12 k-points, 88 valence and 42 conduction bands, 1,358 empty bands in the screening, 110 eV screening cutoff): 14 min on 32 vCPUs (Intel Xeon).", "BSE@G₀W₀@r²SCAN singlet exciton with its quasiparticle energies and ground state (36 atoms, 32 k-points, 41 valence and 11 conduction bands, 1,177 empty bands in the screening, 100 eV screening cutoff): 6.0 h on 16 vCPUs (Intel Xeon).", "r²SCAN+SOC single point with band energies (36 atoms, 18 k-points, with a search for the band edges over many further k-points): 55 s on 16 vCPUs (AMD EPYC).", "Together these used 119 vCPU-hours."]}}